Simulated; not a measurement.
{"series": "Al(N(CH3)2)I*, on the clean faces of conductors", "what_changes": "the face", "about": "These values are gathered from the members' own records, and the series may have further members that aren't given here. A pair of members is compared in the methods that have both. The methods disagree on it if two put it in opposite orders, each by more than any stated margin, and it's otherwise too close to tell if one is within that margin. Signs are counted likewise. A percentage is null where the mean size is within the margin. Agreement between methods doesn't show that they're right.", "quantities": [{"quantity": "the energy of Al(solid) + 2 CH4(g) + NH3(g) + HI(g) → Al(N(CH3)2)I* + 3 H2(g), in eV", "methods_and_checks": ["Plane-wave PAW DFT. rev-vdW-DF2 made the structures and vibrations, from starts that learned potentials proposed, and r²SCAN+rVV10, optB88-vdW and RPBE are single points on those structures. optB88-vdW is close kin to rev-vdW-DF2, so their agreement shows little, and RPBE has no dispersion, so it binds large fragments too weakly. A star marks what is adsorbed. Each fragment is alone in its cell on a clean face, where a film that grows is crowded and rough. Energies are electronic, with no zero-point energy unless they say so. Against 9 binding energies of H, O and small molecules on Ru, Rh and Ir, derived from measurements, the mean absolute error was 0.33 eV (29% of the mean size) in rev-vdW-DF2, 0.49 (43%) in r²SCAN+rVV10, 0.33 (29%) in optB88-vdW and 0.29 (25%) in RPBE. In rev-vdW-DF2, all of them were too strong. RPBE's error is mostly that of NH₃ and two alkanes, which it binds too weakly or not at all. In rev-vdW-DF2, 7 differences between them of over 0.2 eV (0.61 on average) were 25% off, and 100% had the right sign. So rev-vdW-DF2 missed our pass mark (0.2 eV and 25%, with differences under 50% off and 85% right in sign). Trends between faces are barely tested. No measured case had a halogen, a precursor or a large ligand, or was on Mo or a compound. In all 26 whole reactions that were checked against tabulated enthalpies (of metal halides, carbonyls and RuO₄), all four methods put the way from the gaseous precursor to the film too far uphill, by a mean 1.6 to 1.9 eV a molecule (47% to 57% of the mean size). Their spread doesn't show this error, and how it's shared among the steps is unknown."], "members": [{"member": "Al₃Sc(111)", "rev-vdW-DF2": -0.9, "r²SCAN+rVV10": -0.76, "optB88-vdW": -1.16, "RPBE": 0.47}, {"member": "Al₃Ta(110)", "rev-vdW-DF2": -1.2, "r²SCAN+rVV10": -1.1, "optB88-vdW": -1.39, "RPBE": 0.2}, {"member": "Al₃Ti(110)", "rev-vdW-DF2": -1.42, "r²SCAN+rVV10": -1.31, "optB88-vdW": -1.61, "RPBE": -0.02}, {"member": "D0₂₃-ZrAl₃(110)", "rev-vdW-DF2": -1.45, "r²SCAN+rVV10": -1.31, "optB88-vdW": -1.63, "RPBE": -0.07}, {"member": "γ-TiAl(110)", "rev-vdW-DF2": -1.49, "r²SCAN+rVV10": -1.43, "optB88-vdW": -1.7, "RPBE": -0.15}, {"member": "η₂-CuAl(001)", "rev-vdW-DF2": -1.39, "r²SCAN+rVV10": -1.26, "optB88-vdW": -1.69, "RPBE": 0.06}, {"member": "θ-CuAl₂(001)", "rev-vdW-DF2": -1.17, "r²SCAN+rVV10": -1.05, "optB88-vdW": -1.51, "RPBE": 0.13}, {"member": "θ-CuAl₂(101)", "rev-vdW-DF2": -0.91, "r²SCAN+rVV10": -0.91, "optB88-vdW": -1.13, "RPBE": 0.47}], "agreement": {"margin": 0.05, "all methods but RPBE": {"on_each_member's_sign": {"agree": 8, "disagree": 0}, "on_each_pair's_order": {"agree": 21, "disagree": 1, "too_close_to_tell": 6}}, "all methods": {"on_each_member's_sign": {"agree": 2, "disagree": 5, "too_close_to_tell": 1}, "on_each_pair's_order": {"agree": 21, "disagree": 2, "too_close_to_tell": 5}}, "r²SCAN+rVV10 against rev-vdW-DF2": {"on_each_member's_sign": {"agree": 8, "disagree": 0}, "on_each_pair's_order": {"agree": 22, "disagree": 0, "too_close_to_tell": 6}, "mean_difference": 0.1, "mean_absolute_difference_as_percent_of_the_mean_size": 8.1, "mean_absolute_difference_in_changes_between_members_as_percent_of_their_mean_size": 19.0}, "optB88-vdW against rev-vdW-DF2": {"on_each_member's_sign": {"agree": 8, "disagree": 0}, "on_each_pair's_order": {"agree": 21, "disagree": 1, "too_close_to_tell": 6}, "mean_difference": -0.236, "mean_absolute_difference_as_percent_of_the_mean_size": 19.0, "mean_absolute_difference_in_changes_between_members_as_percent_of_their_mean_size": 24.3}, "RPBE against rev-vdW-DF2": {"on_each_member's_sign": {"agree": 2, "disagree": 5, "too_close_to_tell": 1}, "on_each_pair's_order": {"agree": 23, "disagree": 0, "too_close_to_tell": 5}, "mean_difference": 1.38, "mean_absolute_difference_as_percent_of_the_mean_size": 111.0, "mean_absolute_difference_in_changes_between_members_as_percent_of_their_mean_size": 18.5}}}]}